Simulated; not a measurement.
{"formula": "BeSnAsP", "space_group": "I2_12_12_1", "property": "vacancy", "of": {"defect": "Be vacancy", "charge": 0}, "method": {"name": "r²SCAN supercell, relaxed in a fixed cell", "program": "dft", "known_error": "In 25 pure metals the vacancy's energy was 0.3 eV from the measured one on average and up to 1.1 eV off, and five vacancies other than O's in compounds with a gap were 0.2 to 1.1 eV too low; no alloy or metallic compound was checked, and of magnetic compounds only two oxides, whose O vacancies were 0.3 and 0.9 eV too high."}, "notes": ["It is in a supercell of 64 atoms that repeats every 11.0 Å.", "In the compound the chemical potential of Be is at most its element's, and wherever it is lower, the vacancy costs less by as much.", "Only the neutral defect was calculated, though in a crystal with a gap a charged one may cost less.", "The values leave out spin–orbit coupling."], "caution": "Some of these results are doubtful; see the notes after them.", "values": {"formation_energy_with_its_atom_put_in_its_element_eV": 2.99, "element_as": "hcp Be (space group P6_3/mmc)", "change_of_net_moment_muB": 0.0}, "structure": {"cell": {"a": 5.509, "b": 5.508, "c": 11.087}, "sites": [["Be", "4c", 0, 0.25, 0.1321], ["Sn", "4c", 0, 0.25, 0.6268], ["As", "4b", 0.25, 0.443, 0], ["P", "4a", 0.2026, 0, 0.25]], "relaxed_in": "r²SCAN", "starting_structure": "a calculated one from the Open Quantum Materials Database"}, "ground_state": {"method": "r²SCAN", "program": "dft", "energy_above_hull_meV_per_atom": 8, "magnetic_order": "none"}, "notes_on_the_results": {"notes": ["With no atom moved, it would take 3.11 eV in a run without spin, and perhaps far less with spin.", "Relaxing moves the nearest atoms: 2 P by 0.07 Å outwards on average; 2 As by between 1.66 Å inwards and 0.06 Å outwards. The distances that shorten by 0.4 Å or more, to under 3.6 Å, are 2 As–P from 3.72 to 2.46 Å, 1 As–As from 3.48 to 2.69 Å and 1 Sn–Sn from 3.94 to 3.43 Å.", "The crystal's gap in r²SCAN is 0.99 eV, and the vacancy leaves no level deep in it, and no free electrons or holes.", "A learned potential (PET-OMat) gave DFT its first guess, and found no other low minimum by pushing the atoms around this vacancy. Four further starting structures for DFT had a new bond between two of the vacancy's anions. One of those gave the lowest form. Also relaxed: the same site from its first guess, 0.01 eV higher (its largest move is As's 0.17 Å); the same site from a starting structure with bonded anions, 0.49 eV higher (its largest move is P's 0.94 Å and its shortest new contact is As–P at 2.52 Å).", "The remaining notes are on the crystal's structure and ground state.", "At its size, the gap in r²SCAN is typically 20 to 40% too narrow, by our tests, and can be under half the real one."]}, "run_times": {"this_property": ["The learned potential PET-OMat, relaxations of a supercell with a vacancy (63 atoms, 1 defect position): 19 s on 16 vCPUs (AMD EPYC).", "r²SCAN relaxation in a fixed cell, 9 runs (6 k-points): from 37 s (64 atoms, 5 steps) to 83 s (63 atoms, 15 steps) on 16 vCPUs (Intel Xeon), summing to 9.2 min.", "r²SCAN single point, 15 runs: from 13 s (8 atoms, 288 k-points) to 3.5 min (63 atoms, 36 k-points, spin-polarised) on 16 vCPUs (Intel Xeon), summing to 16 min.", "r²SCAN single point (8 atoms, 48 k-points): 9 s on 4 vCPUs (Intel Xeon).", "Together these used 6.8 vCPU-hours.", "Its runs, timed or not, include those on the perfect crystal, but not any shared ones behind its element's energy."]}}